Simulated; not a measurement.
{"formula": "Rb2SrZn2O4", "space_group": "C2/m", "property": "effective masses", "method": {"name": "r²SCAN without spin–orbit coupling or phonons, as the bare bands' conductivity masses, averaged over each edge's carriers at 300 K", "program": "The DFT code and BoltzTraP2 26.3.1", "known_error": "We have no test on bands as narrow as its holes', whose masses depend strongly on the functional, and whose real carriers often hop as small polarons, while in our tests the electrons' masses of 12 semiconductors were 8% off HSE06's."}, "notes": ["A carrier's mass is the harmonic mean over directions.", "The distance to the next band is the least at one k-point, among the states within 0.1 eV of the edge.", "Values are capped at 50 mₑ. A heavier mass is only rough, and the interpolation's noise can make it far too light.", "The remaining notes are on the crystal's structure and ground state.", "The gap of an oxide of Zn, Cd, In or tetravalent Sn in r²SCAN is often half the real one."], "structure": {"cell": {"a": 13.839, "b": 3.567, "c": 6.848, "beta": 111.68}, "sites": [["Rb", "4i", 0.1249, 0, 0.538], ["Sr", "2a", 0, 0, 0], ["Zn", "4i", 0.3278, 0, 0.0326], ["O", "4i", 0.2068, 0, 0.131], ["O", "4i", 0.4683, 0, 0.2218]], "relaxed_in": "r²SCAN", "starting_structure": "a calculated one from the Alexandria database"}, "values": {"electron_mass_mₑ": 0.37, "electron_masses_by_direction_mₑ": {"along b": 0.34, "at 10° from a": 0.36, "at 10° from the normal to the ab plane": 0.41}, "electron_density_of_states_mass_mₑ": 0.36, "effective_density_of_conduction_states_at_300_K_per_cm3": 5.5e+18, "conduction_bottom_at": "Γ", "distance_to_the_next_conduction_band_eV": 2.74, "hole_mass_mₑ": 3.0, "hole_masses_by_direction_mₑ": {"along b": 1.1, "at 2° from the normal to the ab plane": 25, "at 2° from a": "over 50"}, "hole_density_of_states_mass_mₑ": 8.6, "effective_density_of_valence_states_at_300_K_per_cm3": 6.3e+20, "valence_top_at": "Γ", "distance_to_the_next_valence_band_eV": 0.02}, "ground_state": {"method": "r²SCAN", "program": "dft", "energy_above_hull_meV_per_atom": 33, "magnetic_order": "none"}, "notes_on_the_results": {"notes": ["Holes, whose edge lies at Γ: 1.07 mₑ along b, 25.4 at 2° from the normal to the ab plane and 71 at 2° from a, with a harmonic mean of 3.04. Their density-of-states mass, with all bands and valleys, is 8.58 mₑ. At the edge's own wavevector, the next band lies 0.11 eV lower. Among the states within 0.1 eV of the edge, that vertical distance falls to about 0.02 eV."]}, "run_times": {"this_property": ["r²SCAN single point with band energies (9 atoms, 60 k-points, bands at 112 k-points): 16 s on 4 vCPUs (Intel Xeon).", "r²SCAN single point with band energies, 4 runs (9 atoms, 60 k-points): from 5 s (bands at 252 k-points) to 9 s (bands at 320 k-points) on 16 vCPUs, summing to 29 s.", "BoltzTraP2, band interpolation and Boltzmann transport (9 atoms, 5 bands, 629 irreducible k-points): 12 s on 4 vCPUs (AMD EPYC).", "Together these used 9.6 vCPU-minutes."]}}